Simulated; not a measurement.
{"formula": "BaNi2Zn3", "space_group": "Cmcm", "property": "Bader charges", "method": {"name": "r²SCAN, with Bader's analysis of the density", "program": "our DFT code", "known_error": "In our tests on over 100 crystals, our DFT code's and VASP's mean charges of an element differed by 0.01 e in the median, and by about 0.3 e at most, in perchlorates, where our DFT code's match a calculation with all the electrons."}, "notes": ["Sites are numbered by element in the order of the structure's list, and are given only where an element's atoms differ by 0.05 e or more.", "A Bader charge is not an oxidation state: in a salt it's usually smaller, and in an alloy it also counts how the atoms share the space.", "Our own script averages the atoms' charges, and gives any maximum of the density on a bond between two like atoms of a non-metal or metalloid to those atoms.", "Electrons between the atoms, as in an electride, count as an atom's unless the density has a maximum there."], "structure": {"cell": {"a": 10.488, "b": 7.831, "c": 5.161}, "sites": [["Ba", "4c", 0, 0.1571, 0.25], ["Ni", "8e", 0.3049, 0, 0], ["Zn", "4c", 0, 0.5671, 0.25], ["Zn", "8g", 0.2053, 0.7693, 0.25]], "relaxed_in": "r²SCAN", "starting_structure": "a calculated one from the Open Quantum Materials Database"}, "values": {"mean_charges_e": {"Ba": 1.14, "Ni": -0.43, "Zn": -0.09}, "charges_of_unlike_sites_e": {"Zn1": -0.05, "Zn2": -0.12}, "mean_basin_volumes_Å3": {"Ba": 25.9, "Ni": 15.4, "Zn": 16.4}}, "ground_state": {"method": "r²SCAN", "program": "our DFT code", "energy_above_hull_meV_per_atom": 0, "magnetic_order": "none"}, "run_times": {"this_property": ["Our DFT code, r²SCAN single point with Bader charges (12 atoms, 480 k-points): 13 s on 16 vCPUs (AMD EPYC)."]}}